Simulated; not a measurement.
{"material": "amorphous SmYO₃ on 4H-SiC", "family": "amorphous insulators on GaN and silicon carbide", "design": {"channel": "4H-SiC", "host": "Y", "guest": "Sm", "share": 0.5, "nitrogen": 0}, "what": "one periodic stack of partly crystallised SmYO₃ and 4H-SiC(0001), with two interfaces", "formula": "Sm18Y18C120H24O66Si120", "method": "Quenched from the melt with the learned potential PET-MAD, and partly relaxed in r²SCAN (our DFT code) with the channel's inner planes held. The barriers use this stack's line-up, HSE06 edges for the channel, and dielectric-dependent PBE0 edges for the vibrating glass. The channel is two mirrored halves, whose backs are capped with hydrogen and face each other across a gap.", "check_against_measurements": {"summary": "Barriers for holes were compared with 18 photoemission values from three groups, mostly of simple oxides on GaN. A change of insulator within one group's values was 0.63 eV off, against 1.03 eV for predicting no change, but among the metal oxides alone it was hardly better than predicting no change. Barriers for electrons failed the same check (1.6 eV off, no better than no change), and oxynitrides, the interface's own dipole and the other properties are unchecked.", "properties": {"barrier for holes": {"bar": "missed, with an error in a change of 0.63 eV, where 0.5 was allowed and predicting no change gives 1.03", "least_change_taken_as_resolved": "0.65 eV"}}, "failed": {"barrier for electrons": "an error in a change of 1.63 eV, against a bar of 0.50 and 1.60 for predicting no change"}}, "known_limit": "Against 12 measured cases on GaN and SiC, ten of this method's conduction edges were within about 0.8 eV, as often high as low. MgO's was about 3 eV too low, and that of an oxide of Al and Ti 1.5 eV too high. So a change in the barrier for electrons between insulators was no better than predicting none. Where our DFT code holds a lanthanide's 4f shell in the core, it uses pslibrary's PAW files with an added f projector. That projector was set by agreement with VASP, so a repeat in VASP isn't wholly independent.", "caveats": ["The learned potential treated Sm as Y. DFT has Sm with its 4f shell in the core, so the edges leave out any 4f levels.", "By our own rule, a cell is partly crystallised if its cations' strongest Bragg peak is over half a perfect crystal's. Glassy ones have 0.15 to 0.4 of it, and some lie between.", "The hybrid's gaps of these glasses can miss those of real films by about 2 eV either way. Silica's is 9.9 eV against a measured 8.9 (Afanas'ev and Stesmans, 2000), and MgO's barriers on GaN are 2.3 eV for holes and 0.1 for electrons, against a measured 1.2 and 2.8 (Supardan and colleagues, 2019)."], "caution": "Some of these results are doubtful; see the notes after them.", "quench_ps": 13.8, "partly_crystallised": true, "strongest_bragg_peak_of_the_cations": 0.717, "barriers_ev": {"electrons": -0.04, "holes": 2.325}, "r2scan_gap_at_one_k_point_ev": 0.619, "largest_force_left_ev_angstrom": 0.571, "structure_from_learned_potential": {"lattice_angstrom": [[9.228, 5.328, 0.0], [-9.228, 5.328, 0.0], [0.0, 0.0, 45.307]], "sites_fractional": [["Si", 0.9952, 0.4981, 0.6066], ["Si", 0.1614, 0.8317, 0.6047], ["Si", 0.002, 0.9992, 0.6053], ["Si", 0.1718, 0.3344, 0.6063], ["Si", 0.3325, 0.6657, 0.6055], ["Si", 0.333, 0.1651, 0.6018], ["Si", 0.5032, 0.4995, 0.6054], ["Si", 0.6638, 0.8281, 0.6053], ["Si", 0.494, 0.9912, 0.6046], ["Si", 0.6613, 0.325, 0.6052], ["Si", 0.8319, 0.668, 0.6055], ["Si", 0.8313, 0.161, 0.6068], ["C", 0.1634, 0.6639, 0.5916], ["C", 0.3305, 0.9969, 0.5902], ["C", 0.1664, 0.1673, 0.5907], ["C", 0.3344, 0.4993, 0.5914], ["C", 0.498, 0.8292, 0.5903], ["C", 0.5001, 0.3316, 0.5905], ["C", 0.6662, 0.6646, 0.5903], ["C", 0.8334, 0.998, 0.5915], ["C", 0.6647, 0.1608, 0.5916], ["C", 0.829, 0.4963, 0.5917], ["C", 0.9979, 0.8327, 0.5904], ["C", 0.0002, 0.3313, 0.5929], ["Si", 0.1658, 0.6658, 0.5499], ["Si", 0.3328, 0.9995, 0.549], ["Si", 0.1666, 0.167, 0.5492], ["Si", 0.3335, 0.5001, 0.5498], ["Si", 0.4997, 0.8324, 0.5494], ["Si", 0.5003, 0.3333, 0.5491], ["Si", 0.6666, 0.6664, 0.5494], ["Si", 0.8332, 0.9997, 0.5499], ["Si", 0.6668, 0.1656, 0.5498], ["Si", 0.8326, 0.4994, 0.55], ["Si", 0.9991, 0.8331, 0.5493], ["Si", 0.0001, 0.333, 0.5504], ["C", 0.1667, 0.5, 0.5355], ["C", 0.3333, 0.8333, 0.5355], ["C", 0.1667, 1.0, 0.5355], ["C", 0.3333, 0.3333, 0.5355], ["C", 0.5, 0.6667, 0.5355], ["C", 0.5, 0.1667, 0.5355], ["C", 0.6667, 0.5, 0.5355], ["C", 0.8333, 0.8333, 0.5355], ["C", 0.6667, 1.0, 0.5355], ["C", 0.8333, 0.3333, 0.5355], ["C", 0.0, 0.6667, 0.5355], ["C", 0.0, 0.1667, 0.5355], ["Si", 0.1667, 0.5, 0.4937], ["Si", 0.3333, 0.8333, 0.4937], ["Si", 0.1667, 1.0, 0.4937], ["Si", 0.3333, 0.3333, 0.4937], ["Si", 0.5, 0.6667, 0.4937], ["Si", 0.5, 0.1667, 0.4937], ["Si", 0.6667, 0.5, 0.4937], ["Si", 0.8333, 0.8333, 0.4937], ["Si", 0.6667, 1.0, 0.4937], ["Si", 0.8333, 0.3333, 0.4937], ["Si", 0.0, 0.6667, 0.4937], ["Si", 0.0, 0.1667, 0.4937], ["C", 0.1667, 0.6667, 0.4798], ["C", 0.3333, 0.0, 0.4798], ["C", 0.1667, 0.1667, 0.4798], ["C", 0.3333, 0.5, 0.4798], ["C", 0.5, 0.8333, 0.4798], ["C", 0.5, 0.3333, 0.4798], ["C", 0.6667, 0.6667, 0.4798], ["C", 0.8333, 0.0, 0.4798], ["C", 0.6667, 0.1667, 0.4798], ["C", 0.8333, 0.5, 0.4798], ["C", 0.0, 0.8333, 0.4798], ["C", 0.0, 0.3333, 0.4798], ["Si", 0.1667, 0.6667, 0.4381], ["Si", 0.3333, 0.0, 0.4381], ["Si", 0.1667, 0.1667, 0.4381], ["Si", 0.3333, 0.5, 0.4381], ["Si", 0.5, 0.8333, 0.4381], ["Si", 0.5, 0.3333, 0.4381], ["Si", 0.6667, 0.6667, 0.4381], ["Si", 0.8333, 0.0, 0.4381], ["Si", 0.6667, 0.1667, 0.4381], ["Si", 0.8333, 0.5, 0.4381], ["Si", 0.0, 0.8333, 0.4381], ["Si", 0.0, 0.3333, 0.4381], ["C", 1.0, 0.5, 0.4244], ["C", 0.1667, 0.8333, 0.4244], ["C", 0.0, 0.0, 0.4244], ["C", 0.1667, 0.3333, 0.4244], ["C", 0.3333, 0.6667, 0.4244], ["C", 0.3333, 0.1667, 0.4244], ["C", 0.5, 0.5, 0.4244], ["C", 0.6667, 0.8333, 0.4244], ["C", 0.5, 1.0, 0.4244], ["C", 0.6667, 0.3333, 0.4244], ["C", 0.8333, 0.6667, 0.4244], ["C", 0.8333, 0.1667, 0.4244], ["Si", 1.0, 0.5, 0.3826], ["Si", 0.1667, 0.8333, 0.3826], ["Si", 0.0, 0.0, 0.3826], ["Si", 0.1667, 0.3333, 0.3826], ["Si", 0.3333, 0.6667, 0.3826], ["Si", 0.3333, 0.1667, 0.3826], ["Si", 0.5, 0.5, 0.3826], ["Si", 0.6667, 0.8333, 0.3826], ["Si", 0.5, 1.0, 0.3826], ["Si", 0.6667, 0.3333, 0.3826], ["Si", 0.8333, 0.6667, 0.3826], ["Si", 0.8333, 0.1667, 0.3826], ["C", 0.1667, 0.6667, 0.3686], ["C", 0.3333, 0.0, 0.3686], ["C", 0.1667, 0.1667, 0.3686], ["C", 0.3333, 0.5, 0.3686], ["C", 0.5, 0.8333, 0.3686], ["C", 0.5, 0.3333, 0.3686], ["C", 0.6667, 0.6667, 0.3686], ["C", 0.8333, 0.0, 0.3686], ["C", 0.6667, 0.1667, 0.3686], ["C", 0.8333, 0.5, 0.3686], ["C", 0.0, 0.8333, 0.3686], ["C", 0.0, 0.3333, 0.3686], ["H", 0.1667, 0.6667, 0.345], ["H", 0.3333, 0.0, 0.345], ["H", 0.1667, 0.1667, 0.345], ["H", 0.3333, 0.5, 0.345], ["H", 0.5, 0.8333, 0.345], ["H", 0.5, 0.3333, 0.345], ["H", 0.6667, 0.6667, 0.345], ["H", 0.8333, 0.0, 0.345], ["H", 0.6667, 0.1667, 0.345], ["H", 0.8333, 0.5, 0.345], ["H", 0.0, 0.8333, 0.345], ["H", 0.0, 0.3333, 0.345], ["Si", 0.0044, 0.5054, 0.0011], ["Si", 0.1729, 0.8405, 0.9984], ["Si", 0.0055, 0.0064, 0.0007], ["Si", 0.1688, 0.3354, 0.0002], ["Si", 0.3391, 0.6724, 0.9996], ["Si", 0.3438, 0.1734, 0.9989], ["Si", 0.5049, 0.5059, 0.9982], ["Si", 0.6729, 0.8444, 0.9999], ["Si", 0.5045, 0.0066, 0.9989], ["Si", 0.6739, 0.3448, 0.9999], ["Si", 0.8389, 0.6763, 0.9979], ["Si", 0.8342, 0.1746, 0.0001], ["C", 0.1721, 0.6732, 0.0133], ["C", 0.3378, 0.0048, 0.0132], ["C", 0.1741, 0.1715, 0.0135], ["C", 0.3368, 0.5039, 0.0131], ["C", 0.5037, 0.8396, 0.0135], ["C", 0.5054, 0.3408, 0.0135], ["C", 0.6711, 0.6734, 0.0124], ["C", 0.8389, 0.0084, 0.0141], ["C", 0.6678, 0.1735, 0.0137], ["C", 0.839, 0.5097, 0.0137], ["C", 0.0049, 0.8383, 0.013], ["C", 0.0034, 0.3379, 0.0142], ["Si", 0.1678, 0.6681, 0.0553], ["Si", 0.334, 0.0007, 0.0551], ["Si", 0.1683, 0.1675, 0.0554], ["Si", 0.3341, 0.5006, 0.0552], ["Si", 0.5004, 0.8345, 0.0553], ["Si", 0.5007, 0.3346, 0.0552], ["Si", 0.6675, 0.6675, 0.0548], ["Si", 0.8341, 0.0013, 0.0556], ["Si", 0.6664, 0.1676, 0.0554], ["Si", 0.834, 0.5019, 0.0554], ["Si", 0.0006, 0.8336, 0.0551], ["Si", 0.0005, 0.3338, 0.0557], ["C", 0.1667, 0.5, 0.0693], ["C", 0.3333, 0.8333, 0.0693], ["C", 0.1667, 1.0, 0.0693], ["C", 0.3333, 0.3333, 0.0693], ["C", 0.5, 0.6667, 0.0693], ["C", 0.5, 0.1667, 0.0693], ["C", 0.6667, 0.5, 0.0693], ["C", 0.8333, 0.8333, 0.0693], ["C", 0.6667, 1.0, 0.0693], ["C", 0.8333, 0.3333, 0.0693], ["C", 0.0, 0.6667, 0.0693], ["C", 0.0, 0.1667, 0.0693], ["Si", 0.1667, 0.5, 0.1111], ["Si", 0.3333, 0.8333, 0.1111], ["Si", 0.1667, 1.0, 0.1111], ["Si", 0.3333, 0.3333, 0.1111], ["Si", 0.5, 0.6667, 0.1111], ["Si", 0.5, 0.1667, 0.1111], ["Si", 0.6667, 0.5, 0.1111], ["Si", 0.8333, 0.8333, 0.1111], ["Si", 0.6667, 1.0, 0.1111], ["Si", 0.8333, 0.3333, 0.1111], ["Si", 0.0, 0.6667, 0.1111], ["Si", 0.0, 0.1667, 0.1111], ["C", 0.1667, 0.6667, 0.1251], ["C", 0.3333, 0.0, 0.1251], ["C", 0.1667, 0.1667, 0.1251], ["C", 0.3333, 0.5, 0.1251], ["C", 0.5, 0.8333, 0.1251], ["C", 0.5, 0.3333, 0.1251], ["C", 0.6667, 0.6667, 0.1251], ["C", 0.8333, 0.0, 0.1251], ["C", 0.6667, 0.1667, 0.1251], ["C", 0.8333, 0.5, 0.1251], ["C", 0.0, 0.8333, 0.1251], ["C", 0.0, 0.3333, 0.1251], ["Si", 0.1667, 0.6667, 0.1667], ["Si", 0.3333, 0.0, 0.1667], ["Si", 0.1667, 0.1667, 0.1667], ["Si", 0.3333, 0.5, 0.1667], ["Si", 0.5, 0.8333, 0.1667], ["Si", 0.5, 0.3333, 0.1667], ["Si", 0.6667, 0.6667, 0.1667], ["Si", 0.8333, 0.0, 0.1667], ["Si", 0.6667, 0.1667, 0.1667], ["Si", 0.8333, 0.5, 0.1667], ["Si", 0.0, 0.8333, 0.1667], ["Si", 0.0, 0.3333, 0.1667], ["C", 1.0, 0.5, 0.1805], ["C", 0.1667, 0.8333, 0.1805], ["C", 0.0, 0.0, 0.1805], ["C", 0.1667, 0.3333, 0.1805], ["C", 0.3333, 0.6667, 0.1805], ["C", 0.3333, 0.1667, 0.1805], ["C", 0.5, 0.5, 0.1805], ["C", 0.6667, 0.8333, 0.1805], ["C", 0.5, 1.0, 0.1805], ["C", 0.6667, 0.3333, 0.1805], ["C", 0.8333, 0.6667, 0.1805], ["C", 0.8333, 0.1667, 0.1805], ["Si", 1.0, 0.5, 0.2223], ["Si", 0.1667, 0.8333, 0.2223], ["Si", 0.0, 0.0, 0.2223], ["Si", 0.1667, 0.3333, 0.2223], ["Si", 0.3333, 0.6667, 0.2223], ["Si", 0.3333, 0.1667, 0.2223], ["Si", 0.5, 0.5, 0.2223], ["Si", 0.6667, 0.8333, 0.2223], ["Si", 0.5, 1.0, 0.2223], ["Si", 0.6667, 0.3333, 0.2223], ["Si", 0.8333, 0.6667, 0.2223], ["Si", 0.8333, 0.1667, 0.2223], ["C", 0.1667, 0.6667, 0.2362], ["C", 0.3333, 0.0, 0.2362], ["C", 0.1667, 0.1667, 0.2362], ["C", 0.3333, 0.5, 0.2362], ["C", 0.5, 0.8333, 0.2362], ["C", 0.5, 0.3333, 0.2362], ["C", 0.6667, 0.6667, 0.2362], ["C", 0.8333, 0.0, 0.2362], ["C", 0.6667, 0.1667, 0.2362], ["C", 0.8333, 0.5, 0.2362], ["C", 0.0, 0.8333, 0.2362], ["C", 0.0, 0.3333, 0.2362], ["H", 0.1667, 0.6667, 0.2598], ["H", 0.3333, 0.0, 0.2598], ["H", 0.1667, 0.1667, 0.2598], ["H", 0.3333, 0.5, 0.2598], ["H", 0.5, 0.8333, 0.2598], ["H", 0.5, 0.3333, 0.2598], ["H", 0.6667, 0.6667, 0.2598], ["H", 0.8333, 0.0, 0.2598], ["H", 0.6667, 0.1667, 0.2598], ["H", 0.8333, 0.5, 0.2598], ["H", 0.0, 0.8333, 0.2598], ["H", 0.0, 0.3333, 0.2598], ["Y", 0.6399, 0.8418, 0.7344], ["O", 0.0194, 0.0127, 0.6408], ["O", 0.5505, 0.1914, 0.8488], ["Y", 0.6915, 0.4249, 0.8682], ["Y", 0.8308, 0.9573, 0.6712], ["Sm", 0.9114, 0.724, 0.7345], ["Y", 0.2308, 0.3547, 0.7981], ["O", 0.1579, 0.8374, 0.64], ["O", 0.5022, 0.0094, 0.9622], ["O", 0.6095, 0.6361, 0.8555], ["O", 0.8388, 0.8579, 0.817], ["O", 0.1677, 0.1064, 0.9095], ["O", 0.0406, 0.1596, 0.693], ["O", 0.0785, 0.9134, 0.8601], ["O", 0.3774, 0.3422, 0.6963], ["O", 0.1942, 0.5484, 0.7932], ["Y", 0.019, 0.1161, 0.7424], ["Sm", 0.9167, 0.103, 0.9345], ["O", 0.0056, 0.5043, 0.965], ["O", 0.3414, 0.6743, 0.963], ["O", 0.5256, 0.8177, 0.8998], ["Sm", 0.1605, 0.4964, 0.9348], ["O", 0.8466, 0.6865, 0.9607], ["Sm", 0.7667, 0.2723, 0.7458], ["O", 0.8373, 0.8867, 0.9129], ["Sm", 0.7923, 0.0572, 0.8048], ["Y", 0.6026, 0.1167, 0.674], ["O", 0.8052, 0.3064, 0.6957], ["Sm", 0.7855, 0.4933, 0.6688], ["O", 0.6466, 0.3071, 0.6412], ["Y", 0.3892, 0.5383, 0.6741], ["O", 0.9549, 0.4769, 0.8515], ["O", 0.4079, 0.0137, 0.8983], ["O", 0.0314, 0.1421, 0.7962], ["Sm", 0.1859, 0.5707, 0.7408], ["O", 0.4785, 0.3173, 0.8981], ["Y", 0.0814, 0.9614, 0.8082], ["O", 0.0986, 0.7519, 0.8106], ["O", 0.7874, 0.2656, 0.7954], ["Y", 0.6575, 0.633, 0.806], ["O", 0.473, 0.6268, 0.7186], ["O", 0.3002, 0.1463, 0.8192], ["Sm", 0.8337, 0.837, 0.8665], ["O", 0.8619, 0.6473, 0.89], ["Y", 0.5204, 0.462, 0.7352], ["Sm", 0.556, 0.984, 0.863], ["Sm", 0.0101, 0.3397, 0.6736], ["O", 0.9792, 0.4902, 0.6427], ["O", 0.1086, 0.9678, 0.7568], ["Sm", 0.5569, 0.1988, 0.9316], ["O", 0.6641, 0.8233, 0.6404], ["O", 0.367, 0.1841, 0.9628], ["O", 0.643, 0.961, 0.6956], ["O", 0.8528, 0.8781, 0.7149], ["Sm", 0.359, 0.8405, 0.9305], ["O", 0.36, 0.5249, 0.9124], ["O", 0.0313, 0.3025, 0.9085], ["O", 0.1317, 0.6719, 0.9119], ["O", 0.8276, 0.1545, 0.6433], ["Y", 0.5341, 0.2587, 0.8025], ["O", 0.3666, 0.0352, 0.6912], ["Y", 0.394, 0.603, 0.8685], ["O", 0.5338, 0.2067, 0.7539], ["Y", 0.0888, 0.7077, 0.8651], ["Sm", 0.6065, 0.706, 0.9316], ["O", 0.4731, 0.9738, 0.6398], ["O", 0.1797, 0.8484, 0.9619], ["Y", 0.3138, 0.123, 0.8704], ["Sm", 0.3205, 0.7758, 0.8038], ["O", 0.7935, 0.0709, 0.754], ["O", 0.705, 0.6875, 0.7601], ["O", 0.3615, 0.8137, 0.7549], ["Sm", 0.2303, 0.1607, 0.6703], ["Sm", 0.8648, 0.523, 0.933], ["O", 0.5082, 0.4935, 0.6406], ["O", 0.7262, 0.4814, 0.8171], ["O", 0.1656, 0.3508, 0.7499], ["O", 0.6779, 0.8615, 0.9642], ["O", 0.7503, 0.333, 0.9046], ["Y", 0.0429, 0.8886, 0.9301], ["O", 0.826, 0.1811, 0.9645], ["O", 0.4641, 0.4275, 0.7864], ["O", 0.1878, 0.5418, 0.6925], ["Y", 0.991, 0.3002, 0.8636], ["O", 0.1853, 0.3342, 0.6428], ["O", 0.3193, 0.7585, 0.8535], ["Y", 0.9477, 0.5025, 0.8024], ["O", 0.7302, 0.535, 0.712], ["O", 0.5569, 0.9169, 0.8157], ["Sm", 0.2594, 0.7892, 0.673], ["O", 0.9482, 0.5082, 0.7533], ["O", 0.1628, 0.3276, 0.9637], ["Sm", 0.3226, 0.3141, 0.9317], ["O", 0.8354, 0.672, 0.6409], ["O", 0.8066, 0.0724, 0.8563], ["O", 0.6871, 0.364, 0.9638], ["O", 0.2167, 0.3985, 0.8472], ["O", 0.5049, 0.5079, 0.9619], ["Y", 0.3062, 0.9732, 0.7372], ["O", 0.1294, 0.7704, 0.7142], ["O", 0.3311, 0.6662, 0.6413], ["O", 0.0099, 0.0102, 0.9645]]}, "structure_after_r2scan": {"lattice_angstrom": [[9.228, 5.328, 0.0], [-9.228, 5.328, 0.0], [0.0, 0.0, 45.307]], "sites_fractional": [["Si", 0.996, 0.4996, 0.6073], ["Si", 0.1609, 0.8353, 0.6052], ["Si", 0.9965, 0.9953, 0.6047], ["Si", 0.1722, 0.3326, 0.6063], ["Si", 0.3331, 0.6634, 0.6054], ["Si", 0.3337, 0.1638, 0.5952], ["Si", 0.506, 0.4998, 0.6051], ["Si", 0.662, 0.8264, 0.6052], ["Si", 0.4945, 0.9882, 0.6043], ["Si", 0.6592, 0.3192, 0.6048], ["Si", 0.8323, 0.6687, 0.6059], ["Si", 0.8281, 0.1571, 0.6064], ["C", 0.1643, 0.6662, 0.5926], ["C", 0.3316, 0.9965, 0.59], ["C", 0.1655, 0.1641, 0.5909], ["C", 0.3351, 0.4972, 0.5915], ["C", 0.4973, 0.8267, 0.5901], ["C", 0.5002, 0.3307, 0.59], ["C", 0.667, 0.6646, 0.5904], ["C", 0.831, 0.9957, 0.5911], ["C", 0.6635, 0.1578, 0.591], ["C", 0.8276, 0.4946, 0.5927], ["C", 0.9972, 0.8318, 0.5903], ["C", 0.9998, 0.3307, 0.594], ["Si", 0.1655, 0.6662, 0.5502], ["Si", 0.333, 0.9985, 0.548], ["Si", 0.1659, 0.1664, 0.5483], ["Si", 0.334, 0.5003, 0.5498], ["Si", 0.5, 0.832, 0.5492], ["Si", 0.501, 0.334, 0.548], ["Si", 0.6667, 0.6668, 0.5494], ["Si", 0.8322, 0.9985, 0.5497], ["Si", 0.6669, 0.1647, 0.5495], ["Si", 0.8325, 0.499, 0.5503], ["Si", 0.9984, 0.8322, 0.5493], ["Si", 0.0001, 0.3334, 0.5507], ["C", 0.1667, 0.5, 0.5355], ["C", 0.3333, 0.8333, 0.5355], ["C", 0.1667, 1.0, 0.5355], ["C", 0.3333, 0.3333, 0.5355], ["C", 0.5, 0.6667, 0.5355], ["C", 0.5, 0.1667, 0.5355], ["C", 0.6667, 0.5, 0.5355], ["C", 0.8333, 0.8333, 0.5355], ["C", 0.6667, 1.0, 0.5355], ["C", 0.8333, 0.3333, 0.5355], ["C", 0.0, 0.6667, 0.5355], ["C", 0.0, 0.1667, 0.5355], ["Si", 0.1667, 0.5, 0.4937], ["Si", 0.3333, 0.8333, 0.4937], ["Si", 0.1667, 1.0, 0.4937], ["Si", 0.3333, 0.3333, 0.4937], ["Si", 0.5, 0.6667, 0.4937], ["Si", 0.5, 0.1667, 0.4937], ["Si", 0.6667, 0.5, 0.4937], ["Si", 0.8333, 0.8333, 0.4937], ["Si", 0.6667, 1.0, 0.4937], ["Si", 0.8333, 0.3333, 0.4937], ["Si", 0.0, 0.6667, 0.4937], ["Si", 0.0, 0.1667, 0.4937], ["C", 0.1667, 0.6667, 0.4798], ["C", 0.3333, 0.0, 0.4798], ["C", 0.1667, 0.1667, 0.4798], ["C", 0.3333, 0.5, 0.4798], ["C", 0.5, 0.8333, 0.4798], ["C", 0.5, 0.3333, 0.4798], ["C", 0.6667, 0.6667, 0.4798], ["C", 0.8333, 0.0, 0.4798], ["C", 0.6667, 0.1667, 0.4798], ["C", 0.8333, 0.5, 0.4798], ["C", 0.0, 0.8333, 0.4798], ["C", 0.0, 0.3333, 0.4798], ["Si", 0.1667, 0.6667, 0.4381], ["Si", 0.3333, 0.0, 0.4381], ["Si", 0.1667, 0.1667, 0.4381], ["Si", 0.3333, 0.5, 0.4381], ["Si", 0.5, 0.8333, 0.4381], ["Si", 0.5, 0.3333, 0.4381], ["Si", 0.6667, 0.6667, 0.4381], ["Si", 0.8333, 0.0, 0.4381], ["Si", 0.6667, 0.1667, 0.4381], ["Si", 0.8333, 0.5, 0.4381], ["Si", 0.0, 0.8333, 0.4381], ["Si", 0.0, 0.3333, 0.4381], ["C", 1.0, 0.5, 0.4244], ["C", 0.1667, 0.8333, 0.4244], ["C", 0.0, 0.0, 0.4244], ["C", 0.1667, 0.3333, 0.4244], ["C", 0.3333, 0.6667, 0.4244], ["C", 0.3333, 0.1667, 0.4244], ["C", 0.5, 0.5, 0.4244], ["C", 0.6667, 0.8333, 0.4244], ["C", 0.5, 1.0, 0.4244], ["C", 0.6667, 0.3333, 0.4244], ["C", 0.8333, 0.6667, 0.4244], ["C", 0.8333, 0.1667, 0.4244], ["Si", 1.0, 0.5, 0.3826], ["Si", 0.1667, 0.8333, 0.3826], ["Si", 0.0, 0.0, 0.3826], ["Si", 0.1667, 0.3333, 0.3826], ["Si", 0.3333, 0.6667, 0.3826], ["Si", 0.3333, 0.1667, 0.3826], ["Si", 0.5, 0.5, 0.3826], ["Si", 0.6667, 0.8333, 0.3826], ["Si", 0.5, 1.0, 0.3826], ["Si", 0.6667, 0.3333, 0.3826], ["Si", 0.8333, 0.6667, 0.3826], ["Si", 0.8333, 0.1667, 0.3826], ["C", 0.1667, 0.6667, 0.3686], ["C", 0.3333, 0.0, 0.3686], ["C", 0.1667, 0.1667, 0.3686], ["C", 0.3333, 0.5, 0.3686], ["C", 0.5, 0.8333, 0.3686], ["C", 0.5, 0.3333, 0.3686], ["C", 0.6667, 0.6667, 0.3686], ["C", 0.8333, 0.0, 0.3686], ["C", 0.6667, 0.1667, 0.3686], ["C", 0.8333, 0.5, 0.3686], ["C", 0.0, 0.8333, 0.3686], ["C", 0.0, 0.3333, 0.3686], ["H", 0.1667, 0.6667, 0.345], ["H", 0.3333, 0.0, 0.345], ["H", 0.1667, 0.1667, 0.345], ["H", 0.3333, 0.5, 0.345], ["H", 0.5, 0.8333, 0.345], ["H", 0.5, 0.3333, 0.345], ["H", 0.6667, 0.6667, 0.345], ["H", 0.8333, 0.0, 0.345], ["H", 0.6667, 0.1667, 0.345], ["H", 0.8333, 0.5, 0.345], ["H", 0.0, 0.8333, 0.345], ["H", 0.0, 0.3333, 0.345], ["Si", 0.9996, 0.5028, 0.0017], ["Si", 0.17, 0.8371, 0.9996], ["Si", 0.9997, 0.0074, 1.0], ["Si", 0.168, 0.3364, 0.0018], ["Si", 0.3355, 0.667, 0.0], ["Si", 0.3355, 0.1692, 0.9994], ["Si", 0.4985, 0.4991, 0.9989], ["Si", 0.6689, 0.8395, 0.0007], ["Si", 0.5004, 0.0028, 0.9999], ["Si", 0.6691, 0.3402, 0.0005], ["Si", 0.8347, 0.6718, 0.9991], ["Si", 0.8327, 0.1731, 0.0003], ["C", 0.169, 0.6698, 0.0136], ["C", 0.3341, 0.0029, 0.0138], ["C", 0.1686, 0.1689, 0.0138], ["C", 0.3355, 0.5024, 0.0143], ["C", 0.5001, 0.8358, 0.0137], ["C", 0.5003, 0.3354, 0.0137], ["C", 0.6664, 0.6685, 0.0128], ["C", 0.8343, 0.0056, 0.0142], ["C", 0.6654, 0.1706, 0.0138], ["C", 0.8344, 0.5058, 0.0143], ["C", 0.0016, 0.8384, 0.0127], ["C", 0.0006, 0.3365, 0.0147], ["Si", 0.1675, 0.6674, 0.0554], ["Si", 0.3337, 0.0007, 0.0554], ["Si", 0.1672, 0.1667, 0.0555], ["Si", 0.3341, 0.5007, 0.0556], ["Si", 0.4998, 0.8337, 0.0554], ["Si", 0.4999, 0.3336, 0.0553], ["Si", 0.6666, 0.6667, 0.055], ["Si", 0.8337, 0.0011, 0.0556], ["Si", 0.6661, 0.1671, 0.0554], ["Si", 0.8333, 0.5012, 0.0557], ["Si", 0.0004, 0.8342, 0.055], ["Si", 0.9998, 0.3336, 0.0558], ["C", 0.1667, 0.5, 0.0693], ["C", 0.3333, 0.8333, 0.0693], ["C", 0.1667, 1.0, 0.0693], ["C", 0.3333, 0.3333, 0.0693], ["C", 0.5, 0.6667, 0.0693], ["C", 0.5, 0.1667, 0.0693], ["C", 0.6667, 0.5, 0.0693], ["C", 0.8333, 0.8333, 0.0693], ["C", 0.6667, 1.0, 0.0693], ["C", 0.8333, 0.3333, 0.0693], ["C", 0.0, 0.6667, 0.0693], ["C", 0.0, 0.1667, 0.0693], ["Si", 0.1667, 0.5, 0.1111], ["Si", 0.3333, 0.8333, 0.1111], ["Si", 0.1667, 1.0, 0.1111], ["Si", 0.3333, 0.3333, 0.1111], ["Si", 0.5, 0.6667, 0.1111], ["Si", 0.5, 0.1667, 0.1111], ["Si", 0.6667, 0.5, 0.1111], ["Si", 0.8333, 0.8333, 0.1111], ["Si", 0.6667, 1.0, 0.1111], ["Si", 0.8333, 0.3333, 0.1111], ["Si", 0.0, 0.6667, 0.1111], ["Si", 0.0, 0.1667, 0.1111], ["C", 0.1667, 0.6667, 0.1251], ["C", 0.3333, 0.0, 0.1251], ["C", 0.1667, 0.1667, 0.1251], ["C", 0.3333, 0.5, 0.1251], ["C", 0.5, 0.8333, 0.1251], ["C", 0.5, 0.3333, 0.1251], ["C", 0.6667, 0.6667, 0.1251], ["C", 0.8333, 0.0, 0.1251], ["C", 0.6667, 0.1667, 0.1251], ["C", 0.8333, 0.5, 0.1251], ["C", 0.0, 0.8333, 0.1251], ["C", 0.0, 0.3333, 0.1251], ["Si", 0.1667, 0.6667, 0.1667], ["Si", 0.3333, 0.0, 0.1667], ["Si", 0.1667, 0.1667, 0.1667], ["Si", 0.3333, 0.5, 0.1667], ["Si", 0.5, 0.8333, 0.1667], ["Si", 0.5, 0.3333, 0.1667], ["Si", 0.6667, 0.6667, 0.1667], ["Si", 0.8333, 0.0, 0.1667], ["Si", 0.6667, 0.1667, 0.1667], ["Si", 0.8333, 0.5, 0.1667], ["Si", 0.0, 0.8333, 0.1667], ["Si", 0.0, 0.3333, 0.1667], ["C", 1.0, 0.5, 0.1805], ["C", 0.1667, 0.8333, 0.1805], ["C", 0.0, 0.0, 0.1805], ["C", 0.1667, 0.3333, 0.1805], ["C", 0.3333, 0.6667, 0.1805], ["C", 0.3333, 0.1667, 0.1805], ["C", 0.5, 0.5, 0.1805], ["C", 0.6667, 0.8333, 0.1805], ["C", 0.5, 1.0, 0.1805], ["C", 0.6667, 0.3333, 0.1805], ["C", 0.8333, 0.6667, 0.1805], ["C", 0.8333, 0.1667, 0.1805], ["Si", 1.0, 0.5, 0.2223], ["Si", 0.1667, 0.8333, 0.2223], ["Si", 0.0, 0.0, 0.2223], ["Si", 0.1667, 0.3333, 0.2223], ["Si", 0.3333, 0.6667, 0.2223], ["Si", 0.3333, 0.1667, 0.2223], ["Si", 0.5, 0.5, 0.2223], ["Si", 0.6667, 0.8333, 0.2223], ["Si", 0.5, 1.0, 0.2223], ["Si", 0.6667, 0.3333, 0.2223], ["Si", 0.8333, 0.6667, 0.2223], ["Si", 0.8333, 0.1667, 0.2223], ["C", 0.1667, 0.6667, 0.2362], ["C", 0.3333, 0.0, 0.2362], ["C", 0.1667, 0.1667, 0.2362], ["C", 0.3333, 0.5, 0.2362], ["C", 0.5, 0.8333, 0.2362], ["C", 0.5, 0.3333, 0.2362], ["C", 0.6667, 0.6667, 0.2362], ["C", 0.8333, 0.0, 0.2362], ["C", 0.6667, 0.1667, 0.2362], ["C", 0.8333, 0.5, 0.2362], ["C", 0.0, 0.8333, 0.2362], ["C", 0.0, 0.3333, 0.2362], ["H", 0.1667, 0.6667, 0.2598], ["H", 0.3333, 0.0, 0.2598], ["H", 0.1667, 0.1667, 0.2598], ["H", 0.3333, 0.5, 0.2598], ["H", 0.5, 0.8333, 0.2598], ["H", 0.5, 0.3333, 0.2598], ["H", 0.6667, 0.6667, 0.2598], ["H", 0.8333, 0.0, 0.2598], ["H", 0.6667, 0.1667, 0.2598], ["H", 0.8333, 0.5, 0.2598], ["H", 0.0, 0.8333, 0.2598], ["H", 0.0, 0.3333, 0.2598], ["Y", 0.6253, 0.8191, 0.7353], ["O", 0.0085, 0.0115, 0.6403], ["O", 0.5391, 0.1742, 0.8491], ["Y", 0.6563, 0.3978, 0.8682], ["Y", 0.8229, 0.9453, 0.6713], ["Sm", 0.9075, 0.7113, 0.7344], ["Y", 0.2624, 0.3009, 0.7991], ["O", 0.1636, 0.8633, 0.6404], ["O", 0.4943, 0.0014, 0.9634], ["O", 0.5923, 0.5978, 0.8539], ["O", 0.8341, 0.8164, 0.8142], ["O", 0.1533, 0.0677, 0.9051], ["O", 0.0379, 0.1433, 0.6948], ["O", 0.0804, 0.8845, 0.8551], ["O", 0.3838, 0.326, 0.6934], ["O", 0.3302, 0.543, 0.8028], ["Y", 0.0298, 0.0958, 0.7435], ["Sm", 0.8227, 0.0411, 0.9308], ["O", 0.9952, 0.5026, 0.9657], ["O", 0.3368, 0.6601, 0.9633], ["O", 0.5767, 0.8833, 0.9096], ["Sm", 0.1369, 0.4757, 0.9342], ["O", 0.8414, 0.6799, 0.9623], ["Sm", 0.7658, 0.2265, 0.7441], ["O", 0.8211, 0.8297, 0.9139], ["Sm", 0.796, 0.0237, 0.8059], ["Y", 0.5954, 0.1034, 0.6735], ["O", 0.7942, 0.2966, 0.6943], ["Sm", 0.7589, 0.4834, 0.668], ["O", 0.6319, 0.2882, 0.6404], ["Y", 0.3824, 0.5155, 0.672], ["O", 0.0269, 0.4486, 0.8482], ["O", 0.387, 0.9967, 0.8966], ["O", 0.0408, 0.1125, 0.7962], ["Sm", 0.2177, 0.5391, 0.7413], ["O", 0.4577, 0.3054, 0.897], ["Y", 0.0775, 0.9177, 0.806], ["O", 0.0975, 0.7068, 0.8083], ["O", 0.7666, 0.2245, 0.7967], ["Y", 0.6433, 0.5959, 0.805], ["O", 0.461, 0.606, 0.7169], ["O", 0.2998, 0.1014, 0.8136], ["Sm", 0.8344, 0.8041, 0.8655], ["O", 0.8561, 0.6069, 0.881], ["Y", 0.5045, 0.4405, 0.735], ["Sm", 0.5545, 0.9729, 0.8656], ["Sm", 0.9998, 0.3253, 0.6725], ["O", 0.9869, 0.5032, 0.6438], ["O", 0.1091, 0.9415, 0.7551], ["Sm", 0.5332, 0.1868, 0.9322], ["O", 0.6574, 0.8196, 0.6405], ["O", 0.3419, 0.1709, 0.9628], ["O", 0.653, 0.9678, 0.6989], ["O", 0.8456, 0.8554, 0.7135], ["Sm", 0.3464, 0.8271, 0.9307], ["O", 0.3478, 0.5322, 0.9069], ["O", 0.0337, 0.2597, 0.9098], ["O", 0.108, 0.6606, 0.9121], ["O", 0.8157, 0.1433, 0.6428], ["Y", 0.5425, 0.2143, 0.801], ["O", 0.3564, 0.0101, 0.6918], ["Y", 0.3657, 0.5459, 0.8593], ["O", 0.5241, 0.1424, 0.7537], ["Y", 0.0893, 0.6789, 0.864], ["Sm", 0.5791, 0.6793, 0.932], ["O", 0.4674, 0.9644, 0.6392], ["O", 0.1767, 0.8413, 0.9633], ["Y", 0.2988, 0.1044, 0.8669], ["Sm", 0.3381, 0.7547, 0.8043], ["O", 0.8036, 0.039, 0.7551], ["O", 0.6796, 0.6666, 0.7597], ["O", 0.3812, 0.7881, 0.7536], ["Sm", 0.2187, 0.1279, 0.6707], ["Sm", 0.8525, 0.5183, 0.9318], ["O", 0.5228, 0.49, 0.6403], ["O", 0.7306, 0.4569, 0.8179], ["O", 0.2157, 0.321, 0.7514], ["O", 0.6745, 0.8524, 0.9649], ["O", 0.7319, 0.3123, 0.9035], ["Y", 0.0361, 0.8854, 0.9347], ["O", 0.8283, 0.1817, 0.9647], ["O", 0.4872, 0.3783, 0.7843], ["O", 0.1888, 0.5167, 0.6928], ["Y", 0.014, 0.2483, 0.8641], ["O", 0.1896, 0.3243, 0.6426], ["O", 0.3275, 0.7377, 0.8572], ["Y", 0.9288, 0.4572, 0.8051], ["O", 0.7191, 0.5095, 0.7148], ["O", 0.5615, 0.9074, 0.8178], ["Sm", 0.2386, 0.7622, 0.6718], ["O", 0.9808, 0.4335, 0.7589], ["O", 0.1705, 0.3385, 0.966], ["Sm", 0.2737, 0.2799, 0.9287], ["O", 0.8404, 0.6805, 0.6414], ["O", 0.8157, 0.0374, 0.8588], ["O", 0.6772, 0.356, 0.9644], ["O", 0.2355, 0.3079, 0.8503], ["O", 0.4912, 0.4913, 0.9627], ["Y", 0.3131, 0.9455, 0.7375], ["O", 0.1259, 0.7363, 0.717], ["O", 0.3311, 0.6544, 0.6412], ["O", 0.9956, 0.0182, 0.9634]]}, "definitions": "The barrier for holes is the channel's valence edge less the insulator's, and that for electrons is the insulator's conduction edge less the channel's. By our own rule, the glass's valence edge passes over one filled level for every 20 anions, which in oxides usually puts it 0.2 to 0.7 eV under the highest, and with nitrogen can put it further. Its conduction edge passes over up to as many empty levels that are spread over fewer than ten atoms.", "notes_on_the_results": {"caveats": ["Half or more of this design's stacks partly crystallised, so its mean barriers aren't those of a wholly amorphous insulator."]}, "run_times": ["r²SCAN and HSE06 on the channel's crystal in our DFT code (8 atoms): 8 s on 16 vCPUs (Intel Xeon).", "melt, quench and vibrations of the glass with PET-MAD, 6 runs (95 atoms): 977 to 1,296 s each on 4 vCPUs (AMD EPYC, Intel Xeon).", "r²SCAN relaxation of the glass in our DFT code, 6 runs (95 atoms): 99 to 874 s each on 16 vCPUs (AMD EPYC, Intel Xeon).", "levels of the glass in our DFT code, once with HSE06 and twice with dielectric-dependent PBE0, 6 runs (95 atoms): 330 to 660 s each on 16 vCPUs (Intel Xeon).", "melt and quench of the insulator on the channel with PET-MAD, 10 runs (270 atoms): 1,157 to 1,485 s each on 16 vCPUs (AMD EPYC).", "r²SCAN relaxation of the stack in our DFT code, 10 runs (366 atoms): 312 to 832 s each on 16 vCPUs (Intel Xeon)."]}